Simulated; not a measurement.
{"reaction": "GeEt4 → GeEt3 + Et", "what": "Loss of Et from tetraethylgermane as a radical, in the gas", "ligands": {"Et": "ethyl"}, "about": "Each species is calculated as one uncharged molecule in vacuum, in its lowest form found, whatever its form in a real solid, liquid or vapour. Molecules are chosen to fill series, and some have never been made.", "series": ["Loss of Et from MEt4 as a radical, in the gas", "Loss of X from GeX4 as a radical, in the gas", "Loss of Et from GeEtZ3 as a radical, in the gas", "Loss of Et from GeEtₙH₄₋ₙ as a radical, in the gas", "Loss of Et from GeEtₙ as a radical, in the gas"], "method": {"program": "The DFT code, in Gaussian basis sets, with all electrons and scalar relativity (X2C).", "structures": "Shapes, conformers and spins were searched with the learned potential OrbMol-v2. The lowest few of each spin were then relaxed in PBE0-D3(BJ), which also gave the harmonic vibrations. That used x2c-TZVPPall on C and H, and the energies' basis on other atoms.", "energies": "Single points on those structures, each with a search for lower electronic states, in x2c-TZVPPall (quadruple zeta from K on) with added diffuse functions, and with no counterpoise correction. Open shells are unrestricted, and so is a singlet where that lowers it. Each species has the spin that is lowest in ωB97M-V, which is the main method. ωB97M(2) is a double hybrid.", "CCSD(T)": "On restricted Hartree–Fock orbitals, in x2c-TZVPPall, plus MP2's change on going to x2c-QZVPPall with added diffuse functions. Hf to Hg instead have cc-pwCVTZ-PP and cc-pwCVQZ-PP, with core potentials. The valence is correlated, with any shells just under it, and the rest is frozen. It isn't extrapolated to a complete basis.", "thermal_terms": "An ideal gas at 1 bar, of rigid rotors with PBE0-D3(BJ)'s unscaled harmonic vibrations. The entropy of modes under about 100 cm⁻¹ is damped by Grimme's formula. Only one conformer counts, so entropies and free energies of floppy molecules are rough. All the methods share these terms, and the spin–orbit shift.", "charges_and_bond_orders": "Intrinsic charges and spin populations come from the DFT code's own form of intrinsic atomic orbitals, and bond orders are Wiberg–Mayer indices in similar orbitals.", "spin_orbit_coupling": "Only degenerate radicals' first-order lowering is counted, from their PBE0 orbitals, or for a free atom from the DFT code's built-in PBE atom."}, "check_against_measurements": "On 36 measured main-group bond enthalpies (nearly all to H, halogens or alkyls, and none of them to Ga or In), ωB97M-V is off by a mean of 10 kJ/mol (3.1%), and passes the marks that were set beforehand. Its changes between like molecules are 18% off, and 40 of the 40 clear ones have the right sign. The other methods' mean errors are PBE0-D3(BJ) 4.7% on 39, r²SCAN-D4 5.4% on 39, ωB97M(2) 3.3%, CCSD(T) 3.3% on 38. Cases that the two ωB97M functionals were probably fitted to don't count for those.", "check_of_the_search": "Of 139 random reactions that were searched again, with 2.5 times the effort and other random starts, 0 of 263 species and 2 of 32 saddles came out over 4 kJ/mol lower. The largest fall in a barrier was 41 kJ/mol (13%). The reaction enthalpies moved by a mean of 0.1 kJ/mol (0.04%). That leaves out 1 whose repeat hadn't ended.", "products_less_reactants": {"enthalpy_at_298_K_kJ_per_mol": {"ωB97M-V": 319.7, "PBE0-D3(BJ)": 307.9, "r²SCAN-D4": 289.8, "ωB97M(2)": 327.3, "CCSD(T)": 325.2}, "agreement": "The 5 values agree on its sign. They span 37 kJ/mol, or 12% of ωB97M-V's.", "its_parts_kJ_per_mol": {"ωB97M-V electronic energy": 334.2, "spin–orbit shift": 0.0, "PBE0-D3(BJ) zero-point energy": -18.1, "heating to 298 K": 3.6}, "PBE0-D3(BJ)_entropy_at_298_K_J_per_mol_K": 207, "ωB97M-V_Gibbs_energy_at_1_bar_kJ_per_mol": {"298 K": 258, "500 K": 215, "700 K": 172}, "D3(BJ)_dispersion's_part_of_PBE0's_value_kJ_per_mol": 15.0}, "the_broken_bond_in_PBE0-D3(BJ)": {"ligand": "Et", "distances_Å": {"Ge–C": 1.963}, "bond_order": 0.89, "relaxed_force_constant_N_per_m": 245, "ligand's_intrinsic_charge_e": -0.24, "ligand's_Bader_charge_e": -0.39, "electronic_energy_to_part_the_unrelaxed_fragments_kJ_per_mol": 357, "their_relaxation_afterwards_kJ_per_mol": {"the rest": -1, "the ligand": -34}}, "ceilings_on_the_rate": {"method": "A rough ceiling, as no path was searched: the equilibrium constant, times the rate at which the two products would rejoin if every collision of hard spheres 5 Å across did so, and at most kT/h. A barrier to rejoining, a change of spin or the need to line up makes the real rate lower, perhaps by powers of ten. It's the forward rate alone, in the high-pressure limit, so a small molecule at a reactor's pressure can be far slower, and a surface far faster. The rates aren't checked against measurements, and an error of 10 kJ/mol changes one 8-fold at 300 °C. The methods share their entropies, whose error can be tenfold too, and isn't in the spread.", "200 °C": {"log10_of_the_rate_per_s": {"ωB97M-V": -14.5, "PBE0-D3(BJ)": -13.2, "r²SCAN-D4": -11.2, "ωB97M(2)": -15.3, "CCSD(T)": -15.1}, "spread_across_methods_in_powers_of_ten": 4.1, "in_ωB97M-V": {"set_by": "the products' parting", "ΔH_kJ_per_mol": 319, "log10_of_the_prefactor_of_exp(−ΔH/RT)_per_s": 20.8}}, "300 °C": {"log10_of_the_rate_per_s": {"ωB97M-V": -8.3, "PBE0-D3(BJ)": -7.2, "r²SCAN-D4": -5.6, "ωB97M(2)": -9.0, "CCSD(T)": -8.8}, "spread_across_methods_in_powers_of_ten": 3.4, "in_ωB97M-V": {"set_by": "the products' parting", "ΔH_kJ_per_mol": 319, "log10_of_the_prefactor_of_exp(−ΔH/RT)_per_s": 20.7}}, "400 °C": {"log10_of_the_rate_per_s": {"ωB97M-V": -4.0, "PBE0-D3(BJ)": -3.1, "r²SCAN-D4": -1.7, "ωB97M(2)": -4.6, "CCSD(T)": -4.4}, "spread_across_methods_in_powers_of_ten": 2.9, "in_ωB97M-V": {"set_by": "the products' parting", "ΔH_kJ_per_mol": 318, "log10_of_the_prefactor_of_exp(−ΔH/RT)_per_s": 20.7}}}, "species": [{"species": "GeEt4", "name": "tetraethylgermane", "formula": "C8H20Ge", "spin": "singlet", "starts_relaxed": {"by the learned potential": 36, "by DFT, until clearly higher": 3}, "in_PBE0-D3(BJ)": {"bonds_to_the_centre": [{"ligand": "Et", "count": 4, "distances_Å": {"Ge–C": 1.962}, "bond_order": 0.89, "relaxed_force_constant_N_per_m": 245, "ligand's_intrinsic_charge_e": -0.24}], "angles_degrees": {"C–Ge–C": [109, 110]}, "centre's_charge_e": {"intrinsic": 0.96, "Bader": 1.56}, "dipole_moment_D": 0.0, "highest_filled_level_eV": -7.4, "orbital_gap_eV": 7.16, "zero_point_energy_kJ_per_mol": 687.2, "entropy_at_298_K_J_per_mol_K": 489, "strongest_harmonic_infrared_bands_[cm⁻¹,km/mol]": [[703, 79], [1043, 58], [3035, 162], [3100, 143], [3113, 150]], "atoms_Å": "Ge 0.000 0.000 0.000; C 0.720 1.466 2.426; C 1.094 0.235 1.613; H -0.319 1.422 2.764; H 0.830 2.382 1.840; H 1.346 1.573 3.316; H 0.997 -0.670 2.218; H 2.141 0.281 1.302; C -2.199 -1.239 1.477; C -1.894 -0.111 0.501; H -1.641 -1.123 2.410; H -3.260 -1.278 1.737; H -1.931 -2.213 1.061; H -2.478 -0.228 -0.416; H -2.185 0.854 0.925; C 1.685 1.682 -1.697; C 0.254 1.528 -1.205; H 2.016 0.797 -2.248; H 1.798 2.540 -2.365; H 2.382 1.823 -0.867; H -0.071 2.429 -0.677; H -0.433 1.407 -2.047; C -0.207 -1.910 -2.205; C 0.546 -1.652 -0.908; H -1.284 -1.992 -2.034; H -0.057 -1.101 -2.923; H 0.115 -2.836 -2.687; H 0.406 -2.481 -0.209; H 1.622 -1.591 -1.094"}}, {"species": "GeEt3", "name": "triethylgermanium", "formula": "C6H15Ge", "spin": "doublet", "⟨S²⟩_in_ωB97M-V": 0.751, "starts_relaxed": {"by the learned potential": 32, "by DFT, until clearly higher": 3}, "in_PBE0-D3(BJ)": {"bonds_to_the_centre": [{"ligand": "Et", "count": 3, "distances_Å": {"Ge–C": 1.975}, "bond_order": 0.92, "relaxed_force_constant_N_per_m": 225, "ligand's_intrinsic_charge_e": -0.22}], "angles_degrees": {"C–Ge–C": [109]}, "centre's_charge_e": {"intrinsic": 0.65, "Bader": 1.08}, "centre's_intrinsic_spin_population": 0.85, "dipole_moment_D": 0.73, "highest_filled_level_eV": -5.15, "orbital_gap_eV": 3.23, "zero_point_energy_kJ_per_mol": 513.3, "entropy_at_298_K_J_per_mol_K": 441, "strongest_harmonic_infrared_bands_[cm⁻¹,km/mol]": [[575, 33], [3035, 153], [3096, 33], [3103, 59], [3117, 96]], "atoms_Å": "Ge 0.000 0.000 0.000; C -1.163 -1.388 2.314; C -1.357 -0.171 1.424; H -1.925 -1.444 3.095; H -1.214 -2.315 1.738; H -0.190 -1.370 2.810; H -2.341 -0.185 0.950; H -1.309 0.753 2.012; C 0.878 2.062 -1.903; C -0.226 1.738 -0.910; H 0.723 3.035 -2.376; H 0.932 1.315 -2.697; H 1.857 2.090 -1.418; H -1.204 1.735 -1.398; H -0.276 2.496 -0.121; C 2.031 1.022 1.820; C 1.804 -0.089 0.801; H 1.313 0.967 2.641; H 3.032 0.967 2.258; H 1.930 2.010 1.366; H 1.924 -1.072 1.262; H 2.536 -0.033 -0.008"}}, {"species": "Et", "name": "ethyl radical", "formula": "C2H5", "smiles": "[CH2]C", "spin": "doublet", "⟨S²⟩_in_ωB97M-V": 0.753}], "run_times": ["search over shapes, conformers and spins, with the learned potential OrbMol-v2, 3 runs (7 to 29 atoms): 14 to 285 s each on 4 vCPUs (AMD EPYC, Intel Xeon).", "PBE0-D3(BJ) relaxations and vibrations, in the DFT code (29 atoms): 250 s on 16 vCPUs (AMD EPYC).", "single points in four functionals, with PBE0's charges and bond orders, in the DFT code (29 atoms): 105 s on 16 vCPUs (AMD EPYC).", "PBE0-D3(BJ) relaxations and vibrations, in the DFT code (22 atoms): 362 s on 8 vCPUs (AMD EPYC).", "single points in four functionals, with PBE0's charges and bond orders, in the DFT code (22 atoms): 114 s on 8 vCPUs (AMD EPYC).", "PBE0-D3(BJ) relaxations and vibrations, in the DFT code (7 atoms): 20 s on 4 vCPUs (AMD EPYC).", "single points in four functionals, with PBE0's charges and bond orders, in the DFT code (7 atoms): 19 s on 4 vCPUs (AMD EPYC).", "CCSD(T) in a triple-zeta basis, and MP2 in a quadruple-zeta one, in the DFT code (29 atoms): 32 s on one H100.", "CCSD(T) in a triple-zeta basis, and MP2 in a quadruple-zeta one, in the DFT code (22 atoms): 35 s on one H200.", "CCSD(T) in a triple-zeta basis, and MP2 in a quadruple-zeta one, in the DFT code (7 atoms): 9 s on 4 vCPUs (AMD EPYC).", "PBE0-D3(BJ) single points of the two unrelaxed fragments, in the DFT code (22 atoms): 9 s on 8 vCPUs (AMD EPYC)."]}